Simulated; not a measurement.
{"formula": "ZnSbO2Cl", "space_group": "P2_1/m", "property": "one free layer's structure and bands, and the energy to peel it off the crystal", "method": {"name": "r²SCAN+rVV10, with HSE06 for the gap that is marked so", "program": "dft", "known_error": "In our tests its exfoliation energies lay within the wide scatter of measurements for three crystals and 35% under the one measurement for a fourth, the gaps of 11 monolayers were on average a fifth narrower than tunnelling spectra give on a substrate (which itself narrows them), and the ionisation energies of three dichalcogenides were within 0.15 eV of the usual values on a substrate, so that with the narrow gaps their affinities came out 0.4 to 0.6 eV too large, while wide-gap BN's ionisation energy was 1.5 eV too small. Those tests were all without HSE06."}, "notes": ["Energies are for each Å² that the layer has in the crystal.", "X lies along the layer's a, and Y along its b.", "The layer's other figures leave out spin–orbit coupling.", "The layer was relaxed with about 14 Å of vacuum between its images, keeping its symmetry, and wasn't tested for distortions or unstable vibrations. Its cell is converged to about 0.3% by its stress, with any steps made between relaxations in fixed cells.", "The space group and the ground state are the bulk crystal's, as are the sizes of the errors in the later notes, though their warnings about the method hold for the layer too.", "The remaining notes are on the crystal's structure and ground state.", "The gap in r²SCAN+rVV10 is typically 20 to 30% too narrow, by our tests."], "caution": "Some of these results are doubtful; see the notes after them.", "structure": {"free_layer": {"layer_group_in_its_standard_setting": "p2_1/m11", "cell": {"a": 4.004, "b": 6.829, "gamma": 90.0}, "columns": ["element", "x", "y", "height_Å"], "atoms": [["Zn", 0.75, 0.1231, -0.753], ["Zn", 0.25, 0.8769, 0.753], ["Sb", 0.75, 0.6147, -1.173], ["Sb", 0.25, 0.3853, 1.173], ["O", 0.25, 0.5927, -0.356], ["O", 0.75, 0.8533, -0.032], ["O", 0.25, 0.1467, 0.032], ["O", 0.75, 0.4073, 0.356], ["Cl", 0.75, 0.2129, -2.826], ["Cl", 0.25, 0.7871, 2.826]], "relaxed_in": "r²SCAN+rVV10"}, "bulk_crystal": {"cell": {"a": 5.726, "b": 3.95, "c": 7.18, "beta": 83.29}, "sites": [["Zn", "2e", 0.1276, 0.25, 0.1093], ["Sb", "2e", 0.2001, 0.25, 0.6034], ["O", "2e", 0.0052, 0.25, 0.8564], ["O", "2e", 0.9536, 0.25, 0.4031], ["Cl", "2e", 0.5005, 0.25, 0.182]], "relaxed_in": "r²SCAN+rVV10", "starting_structure": "a calculated one, made by putting other elements into a structure from the Materials Project or the Crystallography Open Database and relaxing it with the learned potential PET-OMat"}}, "values": {"exfoliation_energy_meV_per_Å2": 35.6, "exfoliation_energy_meV_per_atom": 101, "exfoliation_energy_without_relaxing_the_layer_meV_per_Å2": 44.4, "layer_band_gap_eV": 3.94, "layer_gap_is_direct": true, "layer_valence_top_at": "Y", "layer_conduction_bottom_at": "Y", "layer_band_gap_hse06_eV": 4.69, "layer_band_gap_with_spin_orbit_eV": 3.88, "layer_ionisation_energy_eV": 7.62, "layer_electron_affinity_eV": 3.68, "layer_magnetic_order": "none", "layer_thickness_between_outermost_nuclei_Å": 5.65, "layer_strain_when_freed_percent": {"least": -4.9, "greatest": 1.4}, "layer_spacing_in_the_crystal_Å": 5.69, "shortest_contact_between_layers_Å": 3.14}, "ground_state": {"method": "r²SCAN+rVV10", "program": "dft", "energy_above_hull_meV_per_atom": 14, "magnetic_order": "none"}, "notes_on_the_results": {"notes": ["The crystal's layers may have a better stacking, from which peeling would take more, but the search for it didn't settle.", "Where the edges lie is less sure than the gap, since other valleys may come close.", "In HSE06, by the DFT code, at the same positions and without spin–orbit coupling, the layer's gap is 4.69 eV, direct or nearly so. The crystal's gap in HSE06 is 3.90 eV.", "In the DFT code's r²SCAN+rVV10, the layer's gap is 3.88 eV with spin–orbit coupling and 3.94 eV without.", "The shortest contact between the crystal's layers is Sb–Cl, which may be partly a chemical bond, unlike those in the van der Waals crystals of our tests.", "The longer bonds between the layers would make the crystal count as three-dimensional if all were about 0.1 Å shorter, so calling it layered says little about how firmly the layers hold."]}, "run_times": {"this_property": ["r²SCAN+rVV10 single point, 16 runs (10 atoms): from 9 s (120 k-points) to 16 s (24 k-points, cell with vacuum) on 4 vCPUs, summing to 3.2 min.", "r²SCAN+rVV10 relaxation in a fixed cell, 6 runs (10 atoms, 24 k-points, cell with vacuum): from 8 s (7 steps) to 10 s (6 steps) on 16 vCPUs, summing to 56 s.", "r²SCAN+rVV10 single point with band energies, 6 runs (10 atoms): from 7 s (24 k-points, bands at 37 k-points, cell with vacuum) to 15 s (24 k-points, bands at 39 k-points, cell with vacuum) on 16 vCPUs (AMD EPYC), summing to 64 s.", "HSE06 single point with band energies, 2 runs (10 atoms): 10 s (36 k-points, bands at 2 k-points) and 13 s (15 k-points, bands at 6 k-points, cell with vacuum) on 16 vCPUs (AMD EPYC).", "r²SCAN+rVV10+SOC single point with band energies (10 atoms, 15 k-points, bands at 13 k-points, cell with vacuum): 10 s on 16 vCPUs (AMD EPYC).", "Together these used 54 vCPU-minutes."]}}